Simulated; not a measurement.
{"formula": "CuCrO3", "space_group": "P-1", "property": "orbital make-up of the electronic states", "method": {"name": "r²SCAN+U (U = 3 eV on Cu and 1 eV on Cr), with Löwdin's projections of the states", "program": "our DFT code", "known_error": "In our tests on eleven compounds of Cr to Ni, VASP's U, which acts on other orbitals than our DFT code's, gave the d states 1 to 9 points more of the valence edge, in one made the lowest empty state another band's, and moved the d states' centre up by up to 0.4 eV and the anion's p down by up to 0.6 in the five where those were compared, while another choice of orbitals often changes a share by 10 to 60% of itself."}, "notes": ["Our DFT code projects the states on free atoms' orbitals, made orthogonal by Löwdin's method, and our own script averages over energy, so counts and shares are approximate.", "A shell's centre is the mean energy of the middle 80% of its filled states, over all its element's atoms, and its marks are the means around their 10% and 90% points. Its count includes its share of the bonds, so a formally empty shell has one too.", "What a shell has below the lowest energy that is counted, as in the 2s bands of N, O and F, is left out, so its count can be short.", "Energies are from the valence-band top, and states are counted down to −12 eV. A shell may have gaps between its marks, so its centre is a mean and needn't be a level. Weight in a distant band can pull a mark far out, and the centre too.", "The U lowers the filled states of the shell that it acts on and raises the empty ones, so these figures depend on its size.", "The shares of the highest filled and the lowest empty state are means over any states that are degenerate with them. Those within 0.3 eV can differ, since a flatter band nearby can outweigh that state.", "The rest of the states lies in shells that aren't named, such as most elements' outer s, or in no orbital, as between the atoms. Most metals' empty p shells aren't projected on, so their neighbours' counts and shares take in part of that weight.", "The remaining notes are on the crystal's structure and ground state.", "In our tests on ten oxides and oxychlorides of divalent Cu, the gap in r²SCAN with a U missed measured ones by 0.4 eV on average, and was from 1.0 too narrow to 0.4 too wide.", "r²SCAN+U can choose the wrong magnetic order, or give one to a crystal that really has none."], "caution": "The crystal's structure or ground state is in some doubt; see the notes after the results.", "structure": {"cell": {"a": 2.97, "b": 5.472, "c": 6.975, "alpha": 69.21, "beta": 72.76, "gamma": 79.63}, "sites": [["Cu", "2i", 0.2241, 0.307, 0.1609], ["Cr", "2i", 0.2276, 0.289, 0.6789], ["O", "2i", 0.062, 0.6914, 0.0567], ["O", "2i", 0.2604, 0.9309, 0.2947], ["O", "2i", 0.3538, 0.428, 0.378]], "relaxed_in": "r²SCAN+U (U = 3 eV on Cu and 1 eV on Cr)", "starting_structure": "a calculated one from the Alexandria database"}, "values": {"filled_shells": {"Cu 3d": {"electrons_per_atom": 9.2, "centre_eV": -3.87, "lower_mark_eV": -6.2, "upper_mark_eV": -1.8}, "Cr 3d": {"electrons_per_atom": 4.0, "centre_eV": -3.61, "lower_mark_eV": -6.4, "upper_mark_eV": -1.0}, "O 2p": {"electrons_per_atom": 4.9, "centre_eV": -4.0, "lower_mark_eV": -6.5, "upper_mark_eV": -1.3}}, "shares_within_0.3_eV_of_the_valence_band_top_percent": {"O 2p": 56, "Cr 3d": 25, "Cu 3d": 16, "the rest": 4}, "shares_within_0.3_eV_of_the_conduction_band_bottom_percent": {"Cr 3d": 48, "O 2p": 31, "Cu 3d": 17, "the rest": 5}, "shares_of_the_highest_filled_state_percent": {"O 2p": 64, "Cr 3d": 21, "Cu 3d": 14, "the rest": 2}, "shares_of_the_lowest_empty_state_percent": {"Cr 3d": 47, "Cu 3d": 24, "O 2p": 24, "the rest": 5}, "other_spins_edge_below_the_valence_band_top_eV": 0.64, "other_spins_edge_above_the_conduction_band_bottom_eV": 1.99, "top_and_bottom_have_opposite_spins": false}, "ground_state": {"method": "r²SCAN+U", "program": "our DFT code", "energy_above_hull_meV_per_atom": 85, "magnetic_order": "ferrimagnetic", "kind_of_order_is_decided_in_this_method": false}, "notes_on_the_results": {"notes": ["The remaining notes are on the crystal's structure and ground state.", "Another structure of this formula, one from Alexandria in space group R-3, lies 16 meV per atom below the crystal.", "The magnetic order is undecided, since the lowest states are too close to rank with confidence.", "The electrons with a U may settle in several states, and this is the lowest that a search found in this cell."]}, "run_times": {"this_property": ["Our DFT code, r²SCAN+U single point with density of states (10 atoms, 300 k-points, 1,881-point k-mesh for the density of states, spin-polarised): 1.8 min on 16 vCPUs (Intel Xeon)."]}}